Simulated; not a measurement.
{"formula": "LiPdGeO4", "space_group": "Imma", "property": "relaxed structure and formation energy", "method": {"name": "r²SCAN", "program": "dft", "known_error": "On oxides and halides in our tests, it missed measured formation enthalpies by 0.07 eV per atom and volumes by 1% on average. Its competing phases and elements may have used any of our builds. Put on one zero, their energies agreed within 0.13 meV per atom in nine of ten, but about one magnetic run in fifty ended in another state."}, "notes": ["A learned potential took the relaxation's first steps, and DFT finished it. No distortion of lower symmetry was looked for, except any that an order of spins or orbitals brings, so the crystal may be unstable against one.", "The hull is built from a list of measured and predicted phases of these elements, in the same method. Most of those were relaxed by a learned potential and then loosely by DFT, which in a few left the potential's cell as it was.", "In our tests the cohesive energies of 22 transition metals missed by 0.4 eV per atom on average, and a compound carries its elements' errors in proportion.", "A label such as O1 counts that element's sites, in the structure's order.", "The formation energy is relative to bcc Li, fcc Pd (ferromagnetic in r²SCAN, unlike the real metal; the moments lower that metal by about 10 meV per Pd atom), diamond Ge and O₂ molecules.", "Our list of phases has no other structure of this formula, so none was compared.", "Its gap is called direct or indirect in the zone of the magnetic cell, which is twice as large as the crystal's primitive cell and folds its bands.", "r²SCAN can choose the wrong magnetic order, or give one to a crystal that really has none."], "caution": "Some of these results are doubtful; see the notes after them.", "values": {"formation_energy_eV_per_atom": -1.454, "energy_above_hull_meV_per_atom": 43, "cohesive_energy_eV_per_atom": 4.44, "band_gap_eV": 0.54, "gap_is_direct": false, "least_direct_gap_eV": 0.79, "density_g_per_cm3": 5.53, "volume_Å3_per_atom": 10.73, "magnetic_order": "antiferromagnetic", "kind_of_order_is_decided_in_this_method": true, "net_moment_μB_per_formula_unit": 0.0, "dimensions_of_bonding": 3, "is_polar": false, "nearest_neighbours_Å": {"Ge–O": 1.91, "Li–O": 2.02, "Pd–O": 2.03}, "neighbours": {"Li": "4 O (2 at 2.02 and 2 at 2.05 Å) [LiO₄ tetrahedron, angles 96 to 112°]", "Pd": "6 O (4 at 2.03 and 2 at 2.27 Å)", "Ge": "6 O (4 at 1.91 and 2 at 1.92 Å) [GeO₆ octahedron, angles 84 to 96°]", "O1": "2 Ge at 1.91 Å, 1 Li at 2.05 Å and 1 Pd at 2.27 Å", "O2": "1 Ge at 1.92 Å, 1 Li at 2.02 Å and 2 Pd at 2.03 Å"}, "shortest_distances_of_other_pairs_Å": {"Ge–Ge": 2.84, "Pd–Pd": 2.96, "Pd–Ge": 3.03, "Li–Pd": 3.37, "Li–Ge": 3.5, "Li–Li": 3.62}, "lowest_mixture_of_other_formulas": [{"formula": "Li4Ge5O12", "space_group": "P-1", "share_of_atoms": 0.36, "formation_energy_eV_per_atom": -1.997, "structure_is_from": "the Materials Project"}, {"formula": "Li4Pd5O12", "space_group": "C2/c", "share_of_atoms": 0.24, "formation_energy_eV_per_atom": -1.047, "structure_is_from": "our own calculations"}, {"formula": "LiPd3O4", "space_group": "P-43n", "share_of_atoms": 0.229, "formation_energy_eV_per_atom": -0.94, "structure_is_by_analogy": true}, {"formula": "GeO2", "space_group": "P4_2/mnm", "share_of_atoms": 0.171, "formation_energy_eV_per_atom": -1.818, "structure_is_from": "the Materials Project"}], "energy_above_that_mixture_meV_per_atom": 43}, "structure": {"cell": {"a": 5.684, "b": 5.929, "c": 8.916}, "sites": [["Li", "4e", 0, 0.25, 0.6166], ["Pd", "4a", 0, 0, 0], ["Ge", "4c", 0.25, 0.25, 0.25], ["O", "8h", 0, 0.035, 0.2538], ["O", "8i", 0.237, 0.25, 0.0352]], "relaxed_in": "r²SCAN", "before_relaxation": {"source": "a calculated one from the Alexandria database", "space_group": "Imma", "cell": {"a": 5.779, "b": 6.038, "c": 9.01}, "sites": [["Li", "4e", 0, 0.25, 0.6173], ["Pd", "4a", 0, 0, 0], ["Ge", "4c", 0.25, 0.25, 0.25], ["O", "8h", 0, 0.0352, 0.2534], ["O", "8i", 0.2368, 0.25, 0.0345]]}}, "notes_on_the_results": {"notes": ["Through its 4 O, Li shares corners with 6 Pd and 6 Ge. Through its 6 O, Pd shares edges with 2 Pd and 4 Ge, and corners with 6 Li. Through its 6 O, Ge shares edges with 4 Pd and 2 Ge, and corners with 6 Li.", "Without a U, the gap in r²SCAN of a compound with moments on an open d shell can be several times too narrow."]}, "run_times": {"relaxation_and_ground_state": ["The learned potential PET-MAD, first guess at the structure, which DFT may not use (14 atoms): 10 s on 4 vCPUs (Intel Xeon).", "r²SCAN single point, 8 runs: from 6 s (14 atoms, 72 k-points, light settings) to 23 s (14 atoms, 128 k-points, spin-polarised, light settings) on 4 vCPUs (Intel Xeon), summing to 1.8 min.", "r²SCAN single point, 8 runs (spin-polarised): from 7 s to 20 s (both of those: 28 atoms, 64 k-points, light settings) on 16 vCPUs (Intel Xeon), summing to 1.8 min.", "r²SCAN relaxation, 2 runs (spin-polarised): 10 s (14 atoms, 5×5×5 k-mesh, 7 steps) and 16 s (28 atoms, 150 k-points, 5 steps) on 16 vCPUs.", "r²SCAN single point with band energies, 3 runs (28 atoms, 150 k-points, spin-polarised): from 26 s (bands at 46 k-points) to 37 s (bands at 109 k-points) on 16 vCPUs, summing to 91 s.", "Together these used 68 vCPU-minutes."]}}